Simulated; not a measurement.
{"formula": "CdGeP2", "space_group": "I-42d", "property": "lattice thermal conductivity", "of": {"temperature_K": 300}, "method": {"name": "the phonons' Boltzmann equation with three-phonon, four-phonon and isotope scattering, and wave-like tunnelling between branches, on forces from r²SCAN", "program": "The DFT code, phono3py 4.13 and FourPhonon 1.3, with our own scripts for the force constants", "known_error": "In our test of r²SCAN near 300 K on 44 crystals that are bonded in three dimensions, it lay typically 13% above single crystals' measured values and 50% above polycrystals', and one in ten was off by a factor of 2."}, "notes": ["The crystal is taken as perfectly ordered, and any mixing of its elements on one kind of site, as in a solid solution, would usually lower the conductivity, and greatly if their masses differ widely.", "The conductivity is a mean over directions, for the perfect lattice as it is at 0 K, whether or not that survives to this temperature.", "The force constants were fitted to the forces in 140 randomly displaced supercells, with Born charges found by perturbation theory with r²SCAN.", "The strongest bonds set the cubic forces' share, which says little of a loosely held atom.", "The carriers' medians are weighted by the heat that each mode carries, and that of the free path needn't be the product of the other two. These medians follow whichever modes still carry the heat, so more scattering can raise them.", "Branches are counted from the lowest at each wavevector.", "The phonons' mesh has 1,210 wavevectors, and a listed mode's share of the heat is that of all its equivalent wavevectors together. The modes nearest Γ also stand for the longer waves that the mesh misses, so their shares, and those of the lowest frequencies, depend on the mesh.", "Tunnelling between branches is in the conductivity, and is left out of the shares of the heat and of the medians. Tunnelling isn't calculated again for any figure in grains, with one isotope or without four-phonon scattering.", "The grains' walls are taken to scatter every phonon.", "Wavevectors q are in the reciprocal axes of the conventional cell.", "The remaining notes are on the crystal's structure and ground state.", "The gap in r²SCAN is typically 20 to 30% too narrow, by our tests."], "structure": {"cell": {"a": 5.76, "c": 10.828}, "sites": [["Cd", "4a", 0, 0, 0], ["Ge", "4b", 0, 0, 0.5], ["P", "8d", 0.2834, 0.25, 0.125]], "relaxed_in": "r²SCAN", "starting_structure": "a measured one from the Crystallography Open Database"}, "values": {"conductivity_W_per_m_K": 14, "conductivity_by_axis_W_per_m_K": {"a": 14, "b": 14, "c": 14}, "isotopically_pure_conductivity_W_per_m_K": 15, "conductivity_in_100_nm_grains_W_per_m_K": 4.6, "lattice_thermal_diffusivity_mm2_per_s": 8.6, "isochoric_heat_capacity_MJ_per_m3_K": 1.65, "heat_carriers": {"median_free_path_nm": 340, "median_speed_km_per_s": 2.6, "median_lifetime_ps": 120, "percent_of_heat_capacity_that_carries_half_the_heat": 0.49}, "frequency_below_which_heat_is_carried_cm-1": {"50%": 38, "90%": 84}, "percent_of_heat_by_frequency_cm-1": {"0 to 20": 14, "20 to 40": 41, "40 to 60": 27, "60 to 80": 7, "80 to 100": 2, "100 to 120": 2, "120 to 140": 3, "over 140": 4}, "percent_of_heat_by_branch": {"1": 31, "2": 27, "3": 26, "4": 2, "5": 3, "6": 2, "7 to 24": 9}, "modes_that_carry_the_most_heat": [{"branch": 3, "at": "q = (1/11, 0, 0)", "equivalent_wavevectors": 4, "frequency_cm-1": 26, "speed_km_per_s": 4.9, "lifetime_ps": 360, "percent_of_heat": 8.0}, {"branch": 3, "at": "q = (1/11, 0, 1/5)", "equivalent_wavevectors": 8, "frequency_cm-1": 42, "speed_km_per_s": 4.8, "lifetime_ps": 120, "percent_of_heat": 4.8}, {"branch": 3, "at": "q = (0, 0, 1/5)", "equivalent_wavevectors": 2, "frequency_cm-1": 29, "speed_km_per_s": 4.5, "lifetime_ps": 370, "percent_of_heat": 4.3}, {"branch": 1, "at": "q = (1/11, 0, 1/5)", "equivalent_wavevectors": 8, "frequency_cm-1": 18, "speed_km_per_s": 2.2, "lifetime_ps": 430, "percent_of_heat": 3.8}, {"branch": 2, "at": "q = (1/11, 0, 0)", "equivalent_wavevectors": 4, "frequency_cm-1": 17, "speed_km_per_s": 3.1, "lifetime_ps": 350, "percent_of_heat": 3.2}, {"branch": 3, "at": "q = (1/11, 1/11, 0)", "equivalent_wavevectors": 4, "frequency_cm-1": 39, "speed_km_per_s": 5.0, "lifetime_ps": 150, "percent_of_heat": 3.1}, {"branch": 2, "at": "q = (1/11, 0, 1/5)", "equivalent_wavevectors": 8, "frequency_cm-1": 27, "speed_km_per_s": 3.1, "lifetime_ps": 150, "percent_of_heat": 2.6}, {"branch": 2, "at": "q = (2/11, 1/11, 1/5)", "equivalent_wavevectors": 16, "frequency_cm-1": 36, "speed_km_per_s": 2.6, "lifetime_ps": 140, "percent_of_heat": 2.4}], "heat_capacity_weighted_anharmonic_linewidth_percent_of_frequency": 0.68, "cubic_forces_at_classical_thermal_displacements_percent_of_harmonic": 17, "four_phonon_percent_of_heat_carrying_phonons_scattering": 11, "tunnelling_percent_of_conductivity": 1}, "measured": ["Measured: thermal conductivity 11 W/(m K) (chalcopyrite, 300 K).", "Measured: thermal conductivity 11 W/(m K) (300 K).", "Measured: thermal conductivity 11 W/(m K) (298 K)."], "ground_state": {"method": "r²SCAN", "program": "dft", "energy_above_hull_meV_per_atom": 0, "magnetic_order": "none"}, "notes_on_the_results": {"notes": ["The conductivity would be 13% higher without four-phonon scattering, and 1% lower in the relaxation-time approximation.", "Our own correction for the longest sound waves, which phono3py's mesh samples poorly, gives 17% of the conductivity.", "A separate calculation of its harmonic spectrum, by frozen waves, found no imaginary mode at its own wavevectors."]}, "run_times": {"this_property": ["Drawing of randomly displaced supercells: 1 s on 4 vCPUs (AMD EPYC).", "r²SCAN single point, 54 runs: from 7 s (40 atoms, 9 k-points) to 38 s (40 atoms, 2×2×2 k-mesh) on 16 vCPUs, summing to 14 min.", "r²SCAN single point, 90 runs: from 9 s (24 atoms, 9 k-points) to 60 s (32 atoms, 12 k-points) on 4 vCPUs, summing to 41 min.", "r²SCAN DFPT permittivity and Born charges with their ground state, 2 runs (8 atoms): 2.7 min (147 k-points, 256-point k-mesh for the field's response in a reduced basis) and 15 min (600 k-points, 1,152-point k-mesh for the field's response in a reduced basis) on 16 vCPUs (Intel Xeon).", "phono3py and FourPhonon, phonon Boltzmann transport with three-phonon scattering and randomly sampled four-phonon processes, after a fit of force constants to given forces (8 atoms, 1,210 three-phonon q-points): 3.4 min on 16 vCPUs (Intel Xeon).", "Together these used 12 vCPU-hours."]}}